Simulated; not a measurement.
{"formula": "MnRhIr2", "space_group": "P4/mmm", "property": "orbital make-up of the electronic states", "method": {"name": "r²SCAN, with Löwdin's projections of the states", "program": "our DFT code", "known_error": "In our tests on 61 crystals, our DFT code and VASP agreed within 0.05 eV on a centre and 1 point on a share nine times in ten, but another choice of orbitals often changes a share by 10 to 60% of itself, and typically moves a centre by 0.1 eV, or by 0.3 for an early metal's d and 0.7 for a metal's p."}, "notes": ["Our DFT code projects the states on free atoms' orbitals, made orthogonal by Löwdin's method, and our own script averages over energy, so counts and shares are approximate.", "A shell's centre is the mean energy of the middle 80% of its filled states, over all its element's atoms, and its marks are the means around their 10% and 90% points. Its count includes its share of the bonds, so a formally empty shell has one too.", "Energies are from the Fermi level, and states are counted down to −12 eV. A shell may have gaps between its marks, so its centre is a mean and needn't be a level. Weight in a distant band can pull a mark far out, and the centre too.", "Densities of states are of both spins, and are converged to about 5%, except beside narrow peaks and in dips. Those at the Fermi level are averaged over about 0.1 eV, so beside a steep edge they take in its tail.", "The rest of the states lies in shells that aren't named, such as most elements' outer s, or in no orbital, as between the atoms. Most metals' empty p shells aren't projected on, so their neighbours' counts and shares take in part of that weight.", "These states are calculated without spin–orbit coupling, which would split Ir 5d.", "The remaining notes are on the crystal's structure and ground state.", "r²SCAN can give a metal moments that are too large, or that the real one lacks, and can choose the wrong order."], "caution": "The crystal's structure or ground state is in some doubt; see the notes after the results.", "structure": {"cell": {"a": 3.812, "c": 3.81}, "sites": [["Mn", "1a", 0, 0, 0], ["Rh", "1c", 0.5, 0.5, 0], ["Ir", "2e", 0, 0.5, 0.5]], "relaxed_in": "r²SCAN", "starting_structure": "a calculated one from the Open Quantum Materials Database"}, "values": {"filled_shells": {"Mn 3d": {"electrons_per_atom": 5.6, "centre_eV": -2.79, "lower_mark_eV": -5.3, "upper_mark_eV": -0.7}, "Rh 4d": {"electrons_per_atom": 8.2, "centre_eV": -3.05, "lower_mark_eV": -5.7, "upper_mark_eV": -0.7}, "Ir 5d": {"electrons_per_atom": 7.9, "centre_eV": -3.35, "lower_mark_eV": -5.9, "upper_mark_eV": -0.7}}, "states_at_the_fermi_level_per_eV_per_atom": 0.94, "mean_states_per_eV_per_atom_in_ranges_from_the_fermi_level": {"−1.5 to 0 eV": 1.23, "−0.3 to 0 eV": 1.09, "0 to 0.3 eV": 0.84, "0 to 1.5 eV": 0.75}, "shares_at_the_fermi_level_percent": {"Ir 5d": 52, "Rh 4d": 24, "Mn 3d": 15, "the rest": 9}, "states_at_the_fermi_level_per_eV_per_atom_of_its_element": {"Mn 3d": 0.55, "Rh 4d": 0.92, "Ir 5d": 0.97}}, "ground_state": {"method": "r²SCAN", "program": "our DFT code", "energy_above_hull_meV_per_atom": 21, "magnetic_order": "antiferromagnetic"}, "notes_on_the_results": {"notes": ["Within 1.5 eV of the Fermi level the density of states, per eV and atom and averaged over about 0.1 eV, is highest (1.49) at −1.25 eV. Within 1.5 eV of the Fermi level it is lowest (0.56) at the upper end of that range.", "The remaining notes are on the crystal's structure and ground state.", "In its magnetic order, a distortion strains the crystal by up to 0.3%, which is averaged out in the structure that is given."]}, "run_times": {"this_property": ["Our DFT code, r²SCAN single point with density of states (8 atoms, 405 k-points, 2,601-point k-mesh for the density of states, spin-polarised): 26 s on 16 vCPUs (AMD EPYC)."]}}